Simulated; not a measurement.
{"formula": "NaAg2ICl8", "space_group": "P2/m", "property": "electric field gradients and quadrupole couplings", "method": {"name": "r²SCAN+rVV10", "program": "dft", "known_error": "In our tests on 74 crystals, none a known magnet or with a U, 83 quadrupole couplings lay typically 10% from the measured ones, but small ones can be far off, and in four salts with nearly degenerate d orbitals Fe's Mössbauer splittings were mostly 1.6 to 3 times too large."}, "notes": ["The gradients are for atoms at rest. Vzz is the tensor's principal value of largest size. A coupling is the size of eQVzz/h, for the isotope's tabulated quadrupole moment Q (Stone, IAEA, INDC(NDS)-0833, 2021). A site's number counts its element's sites in the structure's order.", "Spin–orbit coupling is left out, which can move the gradients at and beside I. In our tests it moved some heavy elements' by next to nothing, and Bi's in Bi₂Se₃ by over half.", "The gradients are those of the magnetic state, whose order, uneven filling of the orbitals or slight distortion can give a site a gradient or an asymmetry that the structure's symmetry forbids. Where it makes a site's atoms differ, the largest is given. An NQR line leaves out the hyperfine field of that order, which would split it.", "The remaining notes are on the crystal's structure and ground state.", "Without a U, the gap in r²SCAN+rVV10 of a compound with moments on an open d shell can be several times too narrow.", "r²SCAN+rVV10 can choose the wrong magnetic order, or give one to a crystal that really has none."], "caution": "The crystal's structure or ground state is in some doubt; see the notes after the results.", "structure": {"cell": {"a": 6.899, "b": 7.367, "c": 6.59, "beta": 105}, "sites": [["Na", "1a", 0, 0, 0], ["Ag", "2l", 0.5, 0.2523, 0.5], ["I", "1b", 0, 0.5, 0], ["Cl", "2m", 0.2735, 0, 0.54], ["Cl", "2n", 0.28, 0.5, 0.5575], ["Cl", "4o", 0.2699, 0.2622, 0.0412]], "relaxed_in": "r²SCAN+rVV10", "starting_structure": "a calculated one from the Alexandria database"}, "values": {"sites": {"Na": {"Vzz_1e21_V_per_m2": 1.7, "asymmetry": 0.04, "isotope": "23Na", "quadrupole_coupling_size_MHz": 4.27, "highest_NQR_line_MHz": 2.13}, "Ag": {"Vzz_1e21_V_per_m2": -5.98, "asymmetry": 0.57}, "I": {"Vzz_1e21_V_per_m2": -183, "asymmetry": 0.02, "isotope": "127I", "quadrupole_coupling_size_MHz": 3040, "highest_NQR_line_MHz": 912}, "Cl1": {"Vzz_1e21_V_per_m2": -14.0, "asymmetry": 0.61, "Vzz_axis": "at 88° to its shortest bond (to Ag)", "isotope": "35Cl", "quadrupole_coupling_size_MHz": 27.7, "highest_NQR_line_MHz": 14.7}, "Cl2": {"Vzz_1e21_V_per_m2": -16.5, "asymmetry": 0.2, "Vzz_axis": "at 90° to its shortest bond (to Ag)", "isotope": "35Cl", "quadrupole_coupling_size_MHz": 32.5, "highest_NQR_line_MHz": 16.4}, "Cl3": {"Vzz_1e21_V_per_m2": 22.7, "asymmetry": 0.15, "Vzz_axis": "towards a neighbouring I", "isotope": "35Cl", "quadrupole_coupling_size_MHz": 44.8, "highest_NQR_line_MHz": 22.5}}}, "ground_state": {"method": "r²SCAN+rVV10", "program": "dft", "energy_above_hull_meV_per_atom": 37, "magnetic_order": "antiferromagnetic"}, "notes_on_the_results": {"notes": ["By Löwdin's projections, Cl1's p orbital along the axis of Vzz holds 1.97 electrons, and the two across it 1.75 each on average; Cl2's p orbital along the axis of Vzz holds 1.98 electrons, and the two across it 1.73 each on average; Cl3's p orbital along the axis of Vzz holds 1.54 electrons, and the two across it 1.95 each on average. These counts move charge from anions to cations, so they compare only between sites with like neighbours, and to about 0.03 electron. In our tests such counts followed large changes of a gradient, but not always those of about 10%.", "The remaining notes are on the crystal's structure and ground state.", "The crystal's relaxation moved far from the starting structure."]}, "run_times": {"this_property": ["r²SCAN+rVV10 single point with electric field gradients (24 atoms, 72 k-points, spin-polarised): 61 s on 16 vCPUs (Intel Xeon).", "r²SCAN+rVV10 single point (24 atoms, 72 k-points, spin-polarised): 60 s on 16 vCPUs (AMD EPYC).", "Together these used 32 vCPU-minutes."]}}